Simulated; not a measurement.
{"formula": "WO3", "space_group": "P2_1/c", "property": "relaxed structure and ground state", "method": {"name": "LAK", "program": "VASP 6.6.1", "in_general": "The crystal is relaxed with density functional theory in VASP, a plane-wave PAW code, using LAK, a meta-GGA functional, with spin. DFT starts from a learned potential's guess (PET-MAD or PET-OMat) where that lies near the starting structure, and from the starting structure too where the guess goes far. A few collinear magnetic orders are tried wherever a moment survives, and the relaxation keeps the starting symmetry unless such an order lowers it. All this is at 0 K, for perfectly ordered crystals, without zero-point energy, spin–orbit coupling, a Hubbard U or long-range dispersion forces. VASP gives the energies, forces and stresses, and our own optimiser moves the atoms and the cell, with the stress corrected for the finite cutoff."}, "values": {"volume_Å3_per_atom": 13.51, "density_g_per_cm3": 7.12, "formation_energy_eV_per_atom": -2.415, "band_gap_eV": 2.39, "least_direct_gap_eV": 2.39, "magnetic_order": "none"}, "structure": {"cell": {"a": 7.33, "b": 7.564, "c": 10.612, "beta": 132.71}, "sites": [["W", "4e", 0.0345, 0.0335, 0.2829], ["W", "4e", 0.465, 0.5271, 0.7138], ["O", "4e", 0.0207, 0.24, 0.7297], ["O", "4e", 0.2127, 0.0158, 0.9957], ["O", "4e", 0.2223, 0.0449, 0.5054], ["O", "4e", 0.2792, 0.5361, 0.2788], ["O", "4e", 0.2804, 0.5359, 0.7817], ["O", "4e", 0.4957, 0.7397, 0.2124]], "relaxed_in": "LAK", "starting_structure": "a measured one from the Crystallography Open Database", "before_relaxation": {"space_group": "P2_1/c", "cell": {"a": 7.306, "b": 7.54, "c": 10.527, "beta": 133.06}, "sites": [["W", "4e", 0.0269, 0.0353, 0.2807], ["W", "4e", 0.4606, 0.5269, 0.7141], ["O", "4e", 0.0219, 0.2432, 0.7318], ["O", "4e", 0.2088, 0.016, 0.9944], ["O", "4e", 0.2219, 0.0383, 0.5046], ["O", "4e", 0.2813, 0.5364, 0.2839], ["O", "4e", 0.2919, 0.535, 0.7894], ["O", "4e", 0.4992, 0.7395, 0.2152]]}}, "measured": ["Measured at an unlisted temperature: a = 7.306 Å, b = 7.540 Å, c = 10.527 Å and β = 133.06° (Loopstra and Rietveld, Acta Crystallographica B 25, 1420, 1969; COD 2106382). The relaxed volume is 2.0% larger. In the measured cell, the relaxed fractional coordinates put every atom within 0.07 Å of its measured place."], "notes_on_the_results": {"notes": ["Relaxed WO₃: space group P2_1/c, 32 atoms in the primitive cell, 13.51 Å³ per atom, 7.12 g/cm³", "Neighbours: W1 and W2 have 6 O at 1.75 to 2.21 Å [WO₆ octahedron, uneven bonds, angles 78 to 102°]. O1, O2, O3 and O6 have 2 W (1 at 1.75 to 1.79 and 1 at 2.09 to 2.21 Å) (155 to 164° apart). O4 and O5 have 2 W at 1.88 to 1.92 Å (156 to 160° apart). The shortest W–W distance is 3.72 Å.", "The strongest bonds, judged by their lengths, form a three-dimensional network, which would be layers without the W–O bonds of 2.21 Å or more.", "DFT ends in this structure both from the starting structure and from a learned potential's guess.", "Formation energy: −2.415 eV per atom, from bcc W (space group Im-3m) and O₂ molecules.", "Magnetism: no moments survive from a start with parallel spins.", "Band gap (LAK): 2.39 eV, direct, at Γ."]}, "run_times": {"this_calculation": ["The learned potential PET-MAD, first guess at the structure, which DFT may not use (32 atoms): 19 s on 4 vCPUs (Intel Xeon).", "VASP, LAK single point, 3 runs (32 atoms): from 5.0 min (48 k-points) to 30 min (16 k-points, spin-polarised, light settings) on 16 vCPUs, summing to 50 min.", "The learned potential PET-OMat, finite-difference Hessian to precondition DFT's relaxation, 2 runs (32 atoms): 13 s each on 4 vCPUs (Intel Xeon).", "VASP, LAK relaxation, 2 runs (32 atoms, 10 steps): 15 min (8 k-points) and 27 min (16 k-points) on 16 vCPUs (Intel Xeon).", "VASP, LAK single point with band energies (32 atoms, 24 k-points, bands at 51 k-points): 12 min on 16 vCPUs (Intel Xeon).", "Together these used 28 vCPU-hours."]}}